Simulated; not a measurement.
{"formula": "YBi3O6", "space_group": "R-3", "property": "effective masses", "method": {"name": "r²SCAN without spin–orbit coupling or phonons, as the bare bands' conductivity masses, averaged over each edge's carriers at 300 K", "program": "The DFT code and BoltzTraP2 26.3.1"}, "notes": ["A carrier's mass is the harmonic mean over directions.", "The distance to the next band is the least at one k-point, among the states within 0.1 eV of the edge.", "Spin–orbit coupling on its heavy atoms can change the masses markedly.", "Coordinates of k are in the reciprocal axes of the conventional cell.", "The remaining notes are on the crystal's structure and ground state.", "With spin–orbit coupling a gap in r²SCAN is usually too narrow, so it needn't be nearer the real one than the gap without."], "caution": "Some of these results are doubtful; see the notes after them.", "values": {"electron_mass_mₑ": 1.1, "electron_masses_by_direction_mₑ": {"in the ab plane": 0.94, "along c": 2.0}, "electron_density_of_states_mass_mₑ": 1.2, "effective_density_of_conduction_states_at_300_K_per_cm3": 3.5e+19, "conduction_bottom_at": "zone-boundary point k = (0, 1, 0.5)", "distance_to_the_next_conduction_band_eV": 0.36, "hole_mass_mₑ": 3.2, "hole_masses_by_direction_mₑ": {"in the ab plane": 2.5, "along c": 7.1}, "hole_density_of_states_mass_mₑ": 6.4, "effective_density_of_valence_states_at_300_K_per_cm3": 4.1e+20, "valence_top_at": "zone-boundary point k = (0.5, 0.5, 0)", "distance_to_the_next_valence_band_eV": 0.0}, "structure": {"cell": {"a": 10.379, "c": 11.126}, "sites": [["Y", "3a", 0, 0, 0], ["Y", "3b", 0, 0, 0.5], ["Bi", "18f", 0.0496, 0.2561, 0.2078], ["O", "18f", 0.0212, 0.1739, 0.8649], ["O", "18f", 0.0517, 0.2044, 0.3917]], "relaxed_in": "r²SCAN", "starting_structure": "a calculated one from the Materials Project"}, "ground_state": {"method": "r²SCAN", "program": "dft", "energy_above_hull_meV_per_atom": 88, "magnetic_order": "none"}, "notes_on_the_results": {"notes": ["With spin–orbit coupling the valence top is at Γ, so the holes' masses may differ from these.", "The remaining notes are on the crystal's structure and ground state.", "Without spin–orbit coupling, a wide gap in r²SCAN of an oxide of Bi is typically within about 10% of the measured edge of absorption."], "on_the_method": {"known_error": "We have no test on bands as narrow as its holes', whose masses depend strongly on the functional, and whose real carriers often hop as small polarons."}}, "run_times": {"this_property": ["r²SCAN single point with band energies, 6 runs (20 atoms, 32 k-points): from 6 s (bands at 32 k-points) to 42 s (bands at 320 k-points) on 16 vCPUs (AMD EPYC), summing to 2.3 min.", "BoltzTraP2, band interpolation and Boltzmann transport (20 atoms, 6 bands, 559 irreducible k-points): 19 s on 4 vCPUs (AMD EPYC).", "Together these used 38 vCPU-minutes."]}}